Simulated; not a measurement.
{"material": "amorphous Si₀.₆Be₀.₄O₁.₆ on GaN", "family": "amorphous insulators on GaN and silicon carbide", "design": {"channel": "GaN", "host": "Si", "guest": "Be", "share": 0.4, "nitrogen": 0}, "what": "one periodic stack of amorphous Si₀.₆Be₀.₄O₁.₆ and GaN(0001), with two interfaces", "formula": "Be20Ga120H18N120O89Si30", "method": "Quenched from the melt with the learned potential PET-MAD, and partly relaxed in r²SCAN with the channel's inner planes held. The barriers use this stack's line-up, HSE06 edges for the channel, and dielectric-dependent PBE0 edges for the vibrating glass. The channel is two mirrored halves, whose backs are capped with hydrogen and face each other across a gap.", "check_against_measurements": {"summary": "Barriers for holes were compared with 18 photoemission values from three groups, mostly of simple oxides on GaN. A change of insulator within one group's values was 0.63 eV off, against 1.03 eV for predicting no change, but among the metal oxides alone it was hardly better than predicting no change. Barriers for electrons failed the same check (1.6 eV off, no better than no change), and oxynitrides, the interface's own dipole and the other properties are unchecked.", "properties": {"barrier for holes": {"bar": "missed, with an error in a change of 0.63 eV, where 0.5 was allowed and predicting no change gives 1.03", "least_change_taken_as_resolved": "0.65 eV"}}, "failed": {"barrier for electrons": "an error in a change of 1.63 eV, against a bar of 0.50 and 1.60 for predicting no change"}}, "known_limit": "Against 12 measured cases on GaN and SiC, ten of this method's conduction edges were within about 0.8 eV, as often high as low. MgO's was about 3 eV too low, and that of an oxide of Al and Ti 1.5 eV too high. So a change in the barrier for electrons between insulators was no better than predicting none.", "caveats": ["By our own rule, a cell is partly crystallised if its cations' strongest Bragg peak is over half a perfect crystal's. Glassy ones have 0.15 to 0.4 of it, and some lie between.", "The hybrid's gaps of these glasses can miss those of real films by about 2 eV either way. Silica's is 9.9 eV against a measured 8.9 (Afanas'ev and Stesmans, 2000), and MgO's barriers on GaN are 2.3 eV for holes and 0.1 for electrons, against a measured 1.2 and 2.8 (Supardan and colleagues, 2019)."], "against_photoemission": "This very pair wasn't compared. In the check's SiO₂ on GaN, the barrier for holes is within 0.1 eV of the median of 2 series of measurements (whose values span 1.2 eV). This design may miss by another amount.", "quench_ps": 13.8, "partly_crystallised": false, "strongest_bragg_peak_of_the_cations": 0.202, "barriers_ev": {"electrons": 3.43, "holes": 2.688}, "r2scan_gap_at_one_k_point_ev": 1.703, "largest_force_left_ev_angstrom": 0.121, "structure_from_learned_potential": {"lattice_angstrom": [[9.567, 5.524, 0.0], [-9.567, 5.524, 0.0], [0.0, 0.0, 47.587]], "sites_fractional": [["Ga", 0.0033, 0.5075, 0.5893], ["Ga", 0.1734, 0.8327, 0.5889], ["Ga", 0.9895, 0.9939, 0.5918], ["Ga", 0.1688, 0.3334, 0.5899], ["Ga", 0.3424, 0.6665, 0.5908], ["Ga", 0.3308, 0.1634, 0.5882], ["Ga", 0.5121, 0.5015, 0.5869], ["Ga", 0.6797, 0.8346, 0.5876], ["Ga", 0.5043, 0.0031, 0.5916], ["Ga", 0.6678, 0.3343, 0.5883], ["Ga", 0.8203, 0.6713, 0.5912], ["Ga", 0.8366, 0.1737, 0.5879], ["N", 0.1765, 0.6666, 0.5757], ["N", 0.3385, 0.0005, 0.5761], ["N", 0.1611, 0.1618, 0.5771], ["N", 0.3386, 0.4959, 0.5771], ["N", 0.5084, 0.8375, 0.5781], ["N", 0.5, 0.33, 0.5755], ["N", 0.6618, 0.6661, 0.5722], ["N", 0.8364, 0.0084, 0.5749], ["N", 0.668, 0.1695, 0.5761], ["N", 0.8326, 0.5046, 0.5769], ["N", 0.0029, 0.8321, 0.5779], ["N", 0.0058, 0.3414, 0.576], ["Ga", 0.1681, 0.6664, 0.5351], ["Ga", 0.3342, 0.9997, 0.5352], ["Ga", 0.1649, 0.1655, 0.5357], ["Ga", 0.3337, 0.4995, 0.5354], ["Ga", 0.5011, 0.8341, 0.536], ["Ga", 0.5, 0.3328, 0.5345], ["Ga", 0.6666, 0.6667, 0.533], ["Ga", 0.8344, 0.0012, 0.5345], ["Ga", 0.6664, 0.1665, 0.535], ["Ga", 0.8335, 0.5012, 0.5356], ["Ga", 0.0002, 0.8333, 0.5361], ["Ga", 0.0012, 0.335, 0.5351], ["N", 0.0, 0.5, 0.5216], ["N", 0.1667, 0.8333, 0.5216], ["N", 0.0, 0.0, 0.5216], ["N", 0.1667, 0.3333, 0.5216], ["N", 0.3333, 0.6667, 0.5216], ["N", 0.3333, 0.1667, 0.5216], ["N", 0.5, 0.5, 0.5216], ["N", 0.6667, 0.8333, 0.5216], ["N", 0.5, 0.0, 0.5216], ["N", 0.6667, 0.3333, 0.5216], ["N", 0.8333, 0.6667, 0.5216], ["N", 0.8333, 0.1667, 0.5216], ["Ga", 0.0, 0.5, 0.4805], ["Ga", 0.1667, 0.8333, 0.4805], ["Ga", 0.0, 0.0, 0.4805], ["Ga", 0.1667, 0.3333, 0.4805], ["Ga", 0.3333, 0.6667, 0.4805], ["Ga", 0.3333, 0.1667, 0.4805], ["Ga", 0.5, 0.5, 0.4805], ["Ga", 0.6667, 0.8333, 0.4805], ["Ga", 0.5, 0.0, 0.4805], ["Ga", 0.6667, 0.3333, 0.4805], ["Ga", 0.8333, 0.6667, 0.4805], ["Ga", 0.8333, 0.1667, 0.4805], ["N", 0.1667, 0.6667, 0.467], ["N", 0.3333, 1.0, 0.467], ["N", 0.1667, 0.1667, 0.467], ["N", 0.3333, 0.5, 0.467], ["N", 0.5, 0.8333, 0.467], ["N", 0.5, 0.3333, 0.467], ["N", 0.6667, 0.6667, 0.467], ["N", 0.8333, 1.0, 0.467], ["N", 0.6667, 0.1667, 0.467], ["N", 0.8333, 0.5, 0.467], ["N", 0.0, 0.8333, 0.467], ["N", 1.0, 0.3333, 0.467], ["Ga", 0.1667, 0.6667, 0.4259], ["Ga", 0.3333, 1.0, 0.4259], ["Ga", 0.1667, 0.1667, 0.4259], ["Ga", 0.3333, 0.5, 0.4259], ["Ga", 0.5, 0.8333, 0.4259], ["Ga", 0.5, 0.3333, 0.4259], ["Ga", 0.6667, 0.6667, 0.4259], ["Ga", 0.8333, 1.0, 0.4259], ["Ga", 0.6667, 0.1667, 0.4259], ["Ga", 0.8333, 0.5, 0.4259], ["Ga", 0.0, 0.8333, 0.4259], ["Ga", 1.0, 0.3333, 0.4259], ["N", 0.0, 0.5, 0.4124], ["N", 0.1667, 0.8333, 0.4124], ["N", 0.0, 0.0, 0.4124], ["N", 0.1667, 0.3333, 0.4124], ["N", 0.3333, 0.6667, 0.4124], ["N", 0.3333, 0.1667, 0.4124], ["N", 0.5, 0.5, 0.4124], ["N", 0.6667, 0.8333, 0.4124], ["N", 0.5, 0.0, 0.4124], ["N", 0.6667, 0.3333, 0.4124], ["N", 0.8333, 0.6667, 0.4124], ["N", 0.8333, 0.1667, 0.4124], ["Ga", 0.0, 0.5, 0.3713], ["Ga", 0.1667, 0.8333, 0.3713], ["Ga", 0.0, 0.0, 0.3713], ["Ga", 0.1667, 0.3333, 0.3713], ["Ga", 0.3333, 0.6667, 0.3713], ["Ga", 0.3333, 0.1667, 0.3713], ["Ga", 0.5, 0.5, 0.3713], ["Ga", 0.6667, 0.8333, 0.3713], ["Ga", 0.5, 0.0, 0.3713], ["Ga", 0.6667, 0.3333, 0.3713], ["Ga", 0.8333, 0.6667, 0.3713], ["Ga", 0.8333, 0.1667, 0.3713], ["N", 0.1667, 0.6667, 0.3578], ["N", 0.3333, 1.0, 0.3578], ["N", 0.1667, 0.1667, 0.3578], ["N", 0.3333, 0.5, 0.3578], ["N", 0.5, 0.8333, 0.3578], ["N", 0.5, 0.3333, 0.3578], ["N", 0.6667, 0.6667, 0.3578], ["N", 0.8333, 1.0, 0.3578], ["N", 0.6667, 0.1667, 0.3578], ["N", 0.8333, 0.5, 0.3578], ["N", 0.0, 0.8333, 0.3578], ["N", 1.0, 0.3333, 0.3578], ["H", 0.3333, 1.0, 0.3364], ["H", 0.1667, 0.1667, 0.3364], ["H", 0.3333, 0.5, 0.3364], ["H", 0.5, 0.8333, 0.3364], ["H", 0.6667, 0.6667, 0.3364], ["H", 0.6667, 0.1667, 0.3364], ["H", 0.8333, 0.5, 0.3364], ["H", 0.0, 0.8333, 0.3364], ["H", 1.0, 0.3333, 0.3364], ["Ga", 0.9991, 0.5009, 0.9985], ["Ga", 0.1633, 0.826, 0.0005], ["Ga", 0.0067, 0.0009, 0.0007], ["Ga", 0.1783, 0.3363, 0.9995], ["Ga", 0.3374, 0.6721, 0.9984], ["Ga", 0.3353, 0.168, 0.0003], ["Ga", 0.5043, 0.502, 0.0008], ["Ga", 0.6652, 0.8348, 0.9991], ["Ga", 0.499, 0.9971, 0.9981], ["Ga", 0.6688, 0.3325, 0.0001], ["Ga", 0.8377, 0.6763, 0.999], ["Ga", 0.8374, 0.1677, 0.0061], ["N", 0.1657, 0.6607, 0.0139], ["N", 0.3325, 0.9992, 0.0119], ["N", 0.1715, 0.1678, 0.014], ["N", 0.3388, 0.5061, 0.0133], ["N", 0.5028, 0.8386, 0.014], ["N", 0.5009, 0.3314, 0.014], ["N", 0.6685, 0.6702, 0.0131], ["N", 0.8377, 0.0001, 0.0133], ["N", 0.6676, 0.1626, 0.014], ["N", 0.8315, 0.5041, 0.0125], ["N", 0.0024, 0.8336, 0.0148], ["N", 0.0076, 0.3345, 0.0126], ["Ga", 0.167, 0.6655, 0.0543], ["Ga", 0.3331, 0.9997, 0.054], ["Ga", 0.1674, 0.1669, 0.0547], ["Ga", 0.3344, 0.5019, 0.0541], ["Ga", 0.5001, 0.834, 0.0543], ["Ga", 0.4999, 0.333, 0.0547], ["Ga", 0.6672, 0.6673, 0.0542], ["Ga", 0.8335, 0.9982, 0.0549], ["Ga", 0.665, 0.1654, 0.0551], ["Ga", 0.8334, 0.5013, 0.0538], ["Ga", 0.0002, 0.8327, 0.0549], ["Ga", 0.003, 0.3355, 0.0546], ["N", 0.0, 0.5, 0.068], ["N", 0.1667, 0.8333, 0.068], ["N", 0.0, 0.0, 0.068], ["N", 0.1667, 0.3333, 0.068], ["N", 0.3333, 0.6667, 0.068], ["N", 0.3333, 0.1667, 0.068], ["N", 0.5, 0.5, 0.068], ["N", 0.6667, 0.8333, 0.068], ["N", 0.5, 0.0, 0.068], ["N", 0.6667, 0.3333, 0.068], ["N", 0.8333, 0.6667, 0.068], ["N", 0.8333, 0.1667, 0.068], ["Ga", 0.0, 0.5, 0.1092], ["Ga", 0.1667, 0.8333, 0.1092], ["Ga", 0.0, 0.0, 0.1092], ["Ga", 0.1667, 0.3333, 0.1092], ["Ga", 0.3333, 0.6667, 0.1092], ["Ga", 0.3333, 0.1667, 0.1092], ["Ga", 0.5, 0.5, 0.1092], ["Ga", 0.6667, 0.8333, 0.1092], ["Ga", 0.5, 0.0, 0.1092], ["Ga", 0.6667, 0.3333, 0.1092], ["Ga", 0.8333, 0.6667, 0.1092], ["Ga", 0.8333, 0.1667, 0.1092], ["N", 0.1667, 0.6667, 0.1226], ["N", 0.3333, 1.0, 0.1226], ["N", 0.1667, 0.1667, 0.1226], ["N", 0.3333, 0.5, 0.1226], ["N", 0.5, 0.8333, 0.1226], ["N", 0.5, 0.3333, 0.1226], ["N", 0.6667, 0.6667, 0.1226], ["N", 0.8333, 1.0, 0.1226], ["N", 0.6667, 0.1667, 0.1226], ["N", 0.8333, 0.5, 0.1226], ["N", 0.0, 0.8333, 0.1226], ["N", 1.0, 0.3333, 0.1226], ["Ga", 0.1667, 0.6667, 0.1637], ["Ga", 0.3333, 1.0, 0.1637], ["Ga", 0.1667, 0.1667, 0.1637], ["Ga", 0.3333, 0.5, 0.1637], ["Ga", 0.5, 0.8333, 0.1637], ["Ga", 0.5, 0.3333, 0.1637], ["Ga", 0.6667, 0.6667, 0.1637], ["Ga", 0.8333, 1.0, 0.1637], ["Ga", 0.6667, 0.1667, 0.1637], ["Ga", 0.8333, 0.5, 0.1637], ["Ga", 0.0, 0.8333, 0.1637], ["Ga", 1.0, 0.3333, 0.1637], ["N", 0.0, 0.5, 0.1772], ["N", 0.1667, 0.8333, 0.1772], ["N", 0.0, 0.0, 0.1772], ["N", 0.1667, 0.3333, 0.1772], ["N", 0.3333, 0.6667, 0.1772], ["N", 0.3333, 0.1667, 0.1772], ["N", 0.5, 0.5, 0.1772], ["N", 0.6667, 0.8333, 0.1772], ["N", 0.5, 0.0, 0.1772], ["N", 0.6667, 0.3333, 0.1772], ["N", 0.8333, 0.6667, 0.1772], ["N", 0.8333, 0.1667, 0.1772], ["Ga", 0.0, 0.5, 0.2183], ["Ga", 0.1667, 0.8333, 0.2183], ["Ga", 0.0, 0.0, 0.2183], ["Ga", 0.1667, 0.3333, 0.2183], ["Ga", 0.3333, 0.6667, 0.2183], ["Ga", 0.3333, 0.1667, 0.2183], ["Ga", 0.5, 0.5, 0.2183], ["Ga", 0.6667, 0.8333, 0.2183], ["Ga", 0.5, 0.0, 0.2183], ["Ga", 0.6667, 0.3333, 0.2183], ["Ga", 0.8333, 0.6667, 0.2183], ["Ga", 0.8333, 0.1667, 0.2183], ["N", 0.1667, 0.6667, 0.2318], ["N", 0.3333, 1.0, 0.2318], ["N", 0.1667, 0.1667, 0.2318], ["N", 0.3333, 0.5, 0.2318], ["N", 0.5, 0.8333, 0.2318], ["N", 0.5, 0.3333, 0.2318], ["N", 0.6667, 0.6667, 0.2318], ["N", 0.8333, 1.0, 0.2318], ["N", 0.6667, 0.1667, 0.2318], ["N", 0.8333, 0.5, 0.2318], ["N", 0.0, 0.8333, 0.2318], ["N", 1.0, 0.3333, 0.2318], ["H", 0.3333, 1.0, 0.2532], ["H", 0.1667, 0.1667, 0.2532], ["H", 0.3333, 0.5, 0.2532], ["H", 0.5, 0.8333, 0.2532], ["H", 0.6667, 0.6667, 0.2532], ["H", 0.6667, 0.1667, 0.2532], ["H", 0.8333, 0.5, 0.2532], ["H", 0.0, 0.8333, 0.2532], ["H", 1.0, 0.3333, 0.2532], ["O", 0.7992, 0.83, 0.67], ["Si", 0.9066, 0.1894, 0.7478], ["O", 0.8287, 0.3442, 0.8203], ["O", 0.5939, 0.6165, 0.7004], ["O", 0.3758, 0.025, 0.863], ["O", 0.1677, 0.8014, 0.7267], ["Si", 0.1924, 0.95, 0.7394], ["Be", 0.8266, 0.6279, 0.7443], ["O", 0.7662, 0.5049, 0.6702], ["Be", 0.5492, 0.5226, 0.7296], ["O", 0.2222, 0.1404, 0.8755], ["O", 0.3705, 0.4556, 0.8616], ["O", 0.4257, 0.3835, 0.7138], ["O", 0.5327, 0.0283, 0.6299], ["O", 0.6312, 0.6631, 0.9245], ["O", 0.7194, 0.8775, 0.8657], ["O", 0.0187, 0.2451, 0.6732], ["O", 0.6987, 0.18, 0.6754], ["O", 0.0399, 0.8407, 0.921], ["O", 0.2275, 0.0489, 0.8232], ["O", 0.4639, 0.7598, 0.6783], ["O", 0.038, 0.9974, 0.9637], ["O", 0.2688, 0.7948, 0.9189], ["Be", 0.2001, 0.33, 0.6654], ["O", 0.2398, 0.2172, 0.6729], ["O", 0.0165, 0.7214, 0.666], ["Si", 0.1123, 0.751, 0.9312], ["O", 0.4461, 0.2759, 0.8434], ["Si", 0.6225, 0.9306, 0.8795], ["Si", 0.1088, 0.6827, 0.6444], ["O", 0.8348, 0.7268, 0.9612], ["O", 0.1427, 0.3158, 0.6294], ["O", 0.247, 0.3707, 0.7639], ["O", 0.6253, 0.5516, 0.844], ["O", 0.4208, 0.4378, 0.8075], ["O", 0.6631, 0.87, 0.9624], ["O", 0.9635, 0.6268, 0.7582], ["Be", 0.8587, 0.8907, 0.6422], ["O", 0.1233, 0.7669, 0.9646], ["O", 0.3672, 0.3889, 0.9154], ["Si", 0.2881, 0.4234, 0.8908], ["Be", 0.4544, 0.1073, 0.7083], ["O", 0.9801, 0.0425, 0.6333], ["Be", 0.2372, 0.6831, 0.8933], ["O", 0.8588, 0.7671, 0.766], ["O", 0.8308, 0.3178, 0.9162], ["O", 0.8797, 0.5773, 0.845], ["Si", 0.6508, 0.4452, 0.6459], ["O", 0.5903, 0.2326, 0.7243], ["Be", 0.4773, 0.8708, 0.6954], ["O", 0.9729, 0.5462, 0.7079], ["O", 0.8091, 0.1548, 0.7196], ["Si", 0.7689, 0.2484, 0.7933], ["O", 0.5104, 0.5669, 0.7572], ["Si", 0.3466, 0.8731, 0.8523], ["O", 0.1233, 0.2983, 0.8869], ["Be", 0.36, 0.2523, 0.7308], ["O", 0.9888, 0.4293, 0.8645], ["Si", 0.2164, 0.921, 0.8054], ["O", 0.4974, 0.3939, 0.6603], ["Be", 0.0955, 0.1573, 0.8729], ["O", 0.637, 0.2607, 0.965], ["Si", 0.8542, 0.9212, 0.8457], ["O", 0.3855, 0.6483, 0.6271], ["Si", 0.4043, 0.4311, 0.7742], ["O", 0.2349, 0.5392, 0.8952], ["O", 0.3591, 0.7139, 0.9622], ["O", 0.935, 0.4365, 0.9639], ["O", 0.9754, 0.07, 0.8544], ["O", 0.5492, 0.18, 0.9134], ["Be", 0.7708, 0.6296, 0.8516], ["O", 0.5184, 0.4743, 0.9627], ["Si", 0.9043, 0.6122, 0.6875], ["Be", 0.1684, 0.4217, 0.7461], ["O", 0.716, 0.3379, 0.87], ["O", 0.0192, 0.5917, 0.9194], ["O", 0.3197, 0.8714, 0.818], ["Si", 0.3166, 0.1254, 0.8526], ["Si", 0.7462, 0.7541, 0.6989], ["O", 0.5833, 0.8692, 0.9114], ["Si", 0.696, 0.2329, 0.8957], ["O", 0.6658, 0.2929, 0.778], ["O", 0.4843, 0.8654, 0.86], ["Si", 0.9874, 0.1928, 0.6404], ["O", 0.346, 0.1773, 0.6258], ["Be", 0.7819, 0.0056, 0.7964], ["O", 0.2355, 0.3299, 0.9638], ["Be", 0.9796, 0.7331, 0.8381], ["Si", 0.6024, 0.328, 0.7513], ["Si", 0.0777, 0.6308, 0.7347], ["O", 0.7783, 0.8651, 0.7243], ["O", 0.7051, 0.0845, 0.7972], ["O", 0.5087, 0.9994, 0.7089], ["Si", 0.5065, 0.1606, 0.9462], ["O", 0.8876, 0.7906, 0.8503], ["Si", 0.6752, 0.8208, 0.9309], ["Be", 0.0797, 0.4126, 0.8842], ["O", 0.2009, 0.6388, 0.6641], ["Be", 0.453, 0.4741, 0.687], ["O", 0.7557, 0.498, 0.9333], ["O", 0.1645, 0.5586, 0.7429], ["O", 0.8042, 0.8158, 0.6141], ["Be", 0.6664, 0.142, 0.7072], ["O", 0.8144, 0.9158, 0.8131], ["O", 0.2024, 0.8211, 0.6263], ["O", 0.9989, 0.5477, 0.6265], ["Be", 0.9548, 0.2366, 0.7016], ["O", 0.3132, 0.0894, 0.7232], ["O", 0.4536, 0.998, 0.9578], ["Si", 0.9432, 0.8728, 0.9423], ["O", 0.4506, 0.1447, 0.6718], ["O", 0.0544, 0.969, 0.7378], ["O", 0.6618, 0.5362, 0.6188], ["Be", 0.6953, 0.5909, 0.9409], ["Be", 0.3763, 0.832, 0.9447], ["O", 0.0488, 0.2818, 0.7293], ["O", 0.4419, 0.2985, 0.7611], ["O", 0.8848, 0.0427, 0.7634], ["Si", 0.8558, 0.4198, 0.8506], ["Si", 0.5877, 0.1525, 0.6519], ["O", 0.2338, 0.9514, 0.772], ["O", 0.3232, 0.4861, 0.673], ["Si", 0.3671, 0.2215, 0.6576], ["O", 0.8449, 0.9121, 0.9238], ["O", 0.2126, 0.7417, 0.8658], ["O", 0.8543, 0.6938, 0.71], ["Si", 0.3451, 0.635, 0.6599], ["O", 0.6843, 0.4912, 0.7417], ["O", 0.6958, 0.099, 0.8821], ["O", 0.38, 0.2016, 0.9544], ["Si", 0.4696, 0.4321, 0.8396], ["Si", 0.8949, 0.9091, 0.7487], ["O", 0.8553, 0.1894, 0.6263], ["O", 0.6439, 0.3028, 0.6322], ["Si", 0.8775, 0.4611, 0.9343], ["Be", 0.9636, 0.7287, 0.7811], ["O", 0.052, 0.7854, 0.8081], ["Si", 0.3736, 0.3544, 0.948], ["O", 0.8991, 0.2899, 0.7708]]}, "structure_after_r2scan": {"lattice_angstrom": [[9.567, 5.524, 0.0], [-9.567, 5.524, 0.0], [0.0, 0.0, 47.587]], "sites_fractional": [["Ga", 0.0011, 0.5075, 0.5895], ["Ga", 0.171, 0.8324, 0.5893], ["Ga", 0.9871, 0.9934, 0.5922], ["Ga", 0.1661, 0.3332, 0.5902], ["Ga", 0.34, 0.666, 0.5911], ["Ga", 0.3286, 0.1636, 0.5883], ["Ga", 0.509, 0.5013, 0.5872], ["Ga", 0.6772, 0.8331, 0.588], ["Ga", 0.5019, 0.0024, 0.5917], ["Ga", 0.6653, 0.334, 0.5887], ["Ga", 0.8176, 0.6704, 0.5916], ["Ga", 0.8341, 0.1727, 0.5879], ["N", 0.1746, 0.6667, 0.5759], ["N", 0.3363, 0.0004, 0.5763], ["N", 0.1589, 0.1617, 0.5772], ["N", 0.3358, 0.4956, 0.5772], ["N", 0.5062, 0.8368, 0.5782], ["N", 0.4982, 0.3303, 0.5757], ["N", 0.6599, 0.6652, 0.5724], ["N", 0.834, 0.0071, 0.5751], ["N", 0.6658, 0.1693, 0.5763], ["N", 0.8301, 0.5038, 0.577], ["N", 0.0005, 0.8317, 0.578], ["N", 0.0032, 0.341, 0.5762], ["Ga", 0.168, 0.6664, 0.5352], ["Ga", 0.3342, 0.9997, 0.5354], ["Ga", 0.1647, 0.1655, 0.5358], ["Ga", 0.3335, 0.4994, 0.5355], ["Ga", 0.501, 0.8341, 0.5361], ["Ga", 0.5, 0.3329, 0.5346], ["Ga", 0.6665, 0.6667, 0.5331], ["Ga", 0.8343, 0.0011, 0.5346], ["Ga", 0.6663, 0.1665, 0.5351], ["Ga", 0.8333, 0.5012, 0.5356], ["Ga", 0.0, 0.8333, 0.5362], ["Ga", 0.0011, 0.335, 0.5352], ["N", 0.0, 0.5, 0.5216], ["N", 0.1667, 0.8333, 0.5216], ["N", 0.0, 0.0, 0.5216], ["N", 0.1667, 0.3333, 0.5216], ["N", 0.3333, 0.6667, 0.5216], ["N", 0.3333, 0.1667, 0.5216], ["N", 0.5, 0.5, 0.5216], ["N", 0.6667, 0.8333, 0.5216], ["N", 0.5, 0.0, 0.5216], ["N", 0.6667, 0.3333, 0.5216], ["N", 0.8333, 0.6667, 0.5216], ["N", 0.8333, 0.1667, 0.5216], ["Ga", 0.0, 0.5, 0.4805], ["Ga", 0.1667, 0.8333, 0.4805], ["Ga", 0.0, 0.0, 0.4805], ["Ga", 0.1667, 0.3333, 0.4805], ["Ga", 0.3333, 0.6667, 0.4805], ["Ga", 0.3333, 0.1667, 0.4805], ["Ga", 0.5, 0.5, 0.4805], ["Ga", 0.6667, 0.8333, 0.4805], ["Ga", 0.5, 0.0, 0.4805], ["Ga", 0.6667, 0.3333, 0.4805], ["Ga", 0.8333, 0.6667, 0.4805], ["Ga", 0.8333, 0.1667, 0.4805], ["N", 0.1667, 0.6667, 0.467], ["N", 0.3333, 1.0, 0.467], ["N", 0.1667, 0.1667, 0.467], ["N", 0.3333, 0.5, 0.467], ["N", 0.5, 0.8333, 0.467], ["N", 0.5, 0.3333, 0.467], ["N", 0.6667, 0.6667, 0.467], ["N", 0.8333, 1.0, 0.467], ["N", 0.6667, 0.1667, 0.467], ["N", 0.8333, 0.5, 0.467], ["N", 0.0, 0.8333, 0.467], ["N", 1.0, 0.3333, 0.467], ["Ga", 0.1667, 0.6667, 0.4259], ["Ga", 0.3333, 1.0, 0.4259], ["Ga", 0.1667, 0.1667, 0.4259], ["Ga", 0.3333, 0.5, 0.4259], ["Ga", 0.5, 0.8333, 0.4259], ["Ga", 0.5, 0.3333, 0.4259], ["Ga", 0.6667, 0.6667, 0.4259], ["Ga", 0.8333, 1.0, 0.4259], ["Ga", 0.6667, 0.1667, 0.4259], ["Ga", 0.8333, 0.5, 0.4259], ["Ga", 0.0, 0.8333, 0.4259], ["Ga", 1.0, 0.3333, 0.4259], ["N", 0.0, 0.5, 0.4124], ["N", 0.1667, 0.8333, 0.4124], ["N", 0.0, 0.0, 0.4124], ["N", 0.1667, 0.3333, 0.4124], ["N", 0.3333, 0.6667, 0.4124], ["N", 0.3333, 0.1667, 0.4124], ["N", 0.5, 0.5, 0.4124], ["N", 0.6667, 0.8333, 0.4124], ["N", 0.5, 0.0, 0.4124], ["N", 0.6667, 0.3333, 0.4124], ["N", 0.8333, 0.6667, 0.4124], ["N", 0.8333, 0.1667, 0.4124], ["Ga", 0.0, 0.5, 0.3713], ["Ga", 0.1667, 0.8333, 0.3713], ["Ga", 0.0, 0.0, 0.3713], ["Ga", 0.1667, 0.3333, 0.3713], ["Ga", 0.3333, 0.6667, 0.3713], ["Ga", 0.3333, 0.1667, 0.3713], ["Ga", 0.5, 0.5, 0.3713], ["Ga", 0.6667, 0.8333, 0.3713], ["Ga", 0.5, 0.0, 0.3713], ["Ga", 0.6667, 0.3333, 0.3713], ["Ga", 0.8333, 0.6667, 0.3713], ["Ga", 0.8333, 0.1667, 0.3713], ["N", 0.1667, 0.6667, 0.3578], ["N", 0.3333, 1.0, 0.3578], ["N", 0.1667, 0.1667, 0.3578], ["N", 0.3333, 0.5, 0.3578], ["N", 0.5, 0.8333, 0.3578], ["N", 0.5, 0.3333, 0.3578], ["N", 0.6667, 0.6667, 0.3578], ["N", 0.8333, 1.0, 0.3578], ["N", 0.6667, 0.1667, 0.3578], ["N", 0.8333, 0.5, 0.3578], ["N", 0.0, 0.8333, 0.3578], ["N", 1.0, 0.3333, 0.3578], ["H", 0.3333, 1.0, 0.3364], ["H", 0.1667, 0.1667, 0.3364], ["H", 0.3333, 0.5, 0.3364], ["H", 0.5, 0.8333, 0.3364], ["H", 0.6667, 0.6667, 0.3364], ["H", 0.6667, 0.1667, 0.3364], ["H", 0.8333, 0.5, 0.3364], ["H", 0.0, 0.8333, 0.3364], ["H", 1.0, 0.3333, 0.3364], ["Ga", 0.9954, 0.4996, 0.9985], ["Ga", 0.1603, 0.8248, 0.0004], ["Ga", 0.0042, 1.0, 0.0006], ["Ga", 0.1757, 0.3355, 0.9997], ["Ga", 0.3345, 0.6706, 0.9983], ["Ga", 0.3324, 0.1662, 0.0002], ["Ga", 0.5021, 0.5004, 0.0008], ["Ga", 0.6625, 0.8342, 0.999], ["Ga", 0.4965, 0.9957, 0.998], ["Ga", 0.6652, 0.33, 0.0001], ["Ga", 0.835, 0.6753, 0.999], ["Ga", 0.8347, 0.1668, 0.005], ["N", 0.1628, 0.6596, 0.0138], ["N", 0.3302, 0.9976, 0.0118], ["N", 0.1691, 0.1667, 0.014], ["N", 0.3373, 0.5053, 0.0132], ["N", 0.5002, 0.8373, 0.0139], ["N", 0.4981, 0.3297, 0.0139], ["N", 0.666, 0.6694, 0.013], ["N", 0.8356, 0.9998, 0.0131], ["N", 0.6653, 0.1611, 0.0139], ["N", 0.8278, 0.5023, 0.0124], ["N", 1.0, 0.8328, 0.0146], ["N", 0.0047, 0.3335, 0.0124], ["Ga", 0.1668, 0.6654, 0.0541], ["Ga", 0.333, 0.9996, 0.0538], ["Ga", 0.1673, 0.1668, 0.0546], ["Ga", 0.3343, 0.5019, 0.054], ["Ga", 0.4999, 0.834, 0.0541], ["Ga", 0.4997, 0.333, 0.0546], ["Ga", 0.667, 0.6672, 0.054], ["Ga", 0.8334, 0.9982, 0.0546], ["Ga", 0.6648, 0.1652, 0.0549], ["Ga", 0.833, 0.5013, 0.0537], ["Ga", 0.9999, 0.8326, 0.0547], ["Ga", 0.0029, 0.3355, 0.0544], ["N", 0.0, 0.5, 0.068], ["N", 0.1667, 0.8333, 0.068], ["N", 0.0, 0.0, 0.068], ["N", 0.1667, 0.3333, 0.068], ["N", 0.3333, 0.6667, 0.068], ["N", 0.3333, 0.1667, 0.068], ["N", 0.5, 0.5, 0.068], ["N", 0.6667, 0.8333, 0.068], ["N", 0.5, 0.0, 0.068], ["N", 0.6667, 0.3333, 0.068], ["N", 0.8333, 0.6667, 0.068], ["N", 0.8333, 0.1667, 0.068], ["Ga", 0.0, 0.5, 0.1092], ["Ga", 0.1667, 0.8333, 0.1092], ["Ga", 0.0, 0.0, 0.1092], ["Ga", 0.1667, 0.3333, 0.1092], ["Ga", 0.3333, 0.6667, 0.1092], ["Ga", 0.3333, 0.1667, 0.1092], ["Ga", 0.5, 0.5, 0.1092], ["Ga", 0.6667, 0.8333, 0.1092], ["Ga", 0.5, 0.0, 0.1092], ["Ga", 0.6667, 0.3333, 0.1092], ["Ga", 0.8333, 0.6667, 0.1092], ["Ga", 0.8333, 0.1667, 0.1092], ["N", 0.1667, 0.6667, 0.1226], ["N", 0.3333, 1.0, 0.1226], ["N", 0.1667, 0.1667, 0.1226], ["N", 0.3333, 0.5, 0.1226], ["N", 0.5, 0.8333, 0.1226], ["N", 0.5, 0.3333, 0.1226], ["N", 0.6667, 0.6667, 0.1226], ["N", 0.8333, 1.0, 0.1226], ["N", 0.6667, 0.1667, 0.1226], ["N", 0.8333, 0.5, 0.1226], ["N", 0.0, 0.8333, 0.1226], ["N", 1.0, 0.3333, 0.1226], ["Ga", 0.1667, 0.6667, 0.1637], ["Ga", 0.3333, 1.0, 0.1637], ["Ga", 0.1667, 0.1667, 0.1637], ["Ga", 0.3333, 0.5, 0.1637], ["Ga", 0.5, 0.8333, 0.1637], ["Ga", 0.5, 0.3333, 0.1637], ["Ga", 0.6667, 0.6667, 0.1637], ["Ga", 0.8333, 1.0, 0.1637], ["Ga", 0.6667, 0.1667, 0.1637], ["Ga", 0.8333, 0.5, 0.1637], ["Ga", 0.0, 0.8333, 0.1637], ["Ga", 1.0, 0.3333, 0.1637], ["N", 0.0, 0.5, 0.1772], ["N", 0.1667, 0.8333, 0.1772], ["N", 0.0, 0.0, 0.1772], ["N", 0.1667, 0.3333, 0.1772], ["N", 0.3333, 0.6667, 0.1772], ["N", 0.3333, 0.1667, 0.1772], ["N", 0.5, 0.5, 0.1772], ["N", 0.6667, 0.8333, 0.1772], ["N", 0.5, 0.0, 0.1772], ["N", 0.6667, 0.3333, 0.1772], ["N", 0.8333, 0.6667, 0.1772], ["N", 0.8333, 0.1667, 0.1772], ["Ga", 0.0, 0.5, 0.2183], ["Ga", 0.1667, 0.8333, 0.2183], ["Ga", 0.0, 0.0, 0.2183], ["Ga", 0.1667, 0.3333, 0.2183], ["Ga", 0.3333, 0.6667, 0.2183], ["Ga", 0.3333, 0.1667, 0.2183], ["Ga", 0.5, 0.5, 0.2183], ["Ga", 0.6667, 0.8333, 0.2183], ["Ga", 0.5, 0.0, 0.2183], ["Ga", 0.6667, 0.3333, 0.2183], ["Ga", 0.8333, 0.6667, 0.2183], ["Ga", 0.8333, 0.1667, 0.2183], ["N", 0.1667, 0.6667, 0.2318], ["N", 0.3333, 1.0, 0.2318], ["N", 0.1667, 0.1667, 0.2318], ["N", 0.3333, 0.5, 0.2318], ["N", 0.5, 0.8333, 0.2318], ["N", 0.5, 0.3333, 0.2318], ["N", 0.6667, 0.6667, 0.2318], ["N", 0.8333, 1.0, 0.2318], ["N", 0.6667, 0.1667, 0.2318], ["N", 0.8333, 0.5, 0.2318], ["N", 0.0, 0.8333, 0.2318], ["N", 1.0, 0.3333, 0.2318], ["H", 0.3333, 1.0, 0.2532], ["H", 0.1667, 0.1667, 0.2532], ["H", 0.3333, 0.5, 0.2532], ["H", 0.5, 0.8333, 0.2532], ["H", 0.6667, 0.6667, 0.2532], ["H", 0.6667, 0.1667, 0.2532], ["H", 0.8333, 0.5, 0.2532], ["H", 0.0, 0.8333, 0.2532], ["H", 1.0, 0.3333, 0.2532], ["O", 0.7936, 0.8294, 0.6703], ["Si", 0.8996, 0.1882, 0.7481], ["O", 0.8231, 0.3429, 0.8205], ["O", 0.5877, 0.615, 0.7006], ["O", 0.3718, 0.0243, 0.8626], ["O", 0.1602, 0.7997, 0.7267], ["Si", 0.1849, 0.9483, 0.7394], ["Be", 0.82, 0.6267, 0.7446], ["O", 0.7602, 0.5034, 0.6706], ["Be", 0.5421, 0.5204, 0.7298], ["O", 0.2184, 0.1392, 0.8754], ["O", 0.3658, 0.4548, 0.8617], ["O", 0.4188, 0.3813, 0.714], ["O", 0.528, 0.0272, 0.63], ["O", 0.6241, 0.6604, 0.9243], ["O", 0.7139, 0.8758, 0.8658], ["O", 0.0129, 0.2448, 0.6735], ["O", 0.6921, 0.1776, 0.6758], ["O", 0.0321, 0.8366, 0.9209], ["O", 0.2221, 0.0478, 0.8231], ["O", 0.4574, 0.7571, 0.679], ["O", 0.0321, 0.9944, 0.9634], ["O", 0.2615, 0.7921, 0.9189], ["Be", 0.1945, 0.3285, 0.6656], ["O", 0.2336, 0.2154, 0.673], ["O", 0.0102, 0.7198, 0.6663], ["Si", 0.1049, 0.7476, 0.9312], ["O", 0.4413, 0.2752, 0.8432], ["Si", 0.6162, 0.9281, 0.8794], ["Si", 0.103, 0.6816, 0.6448], ["O", 0.8285, 0.7241, 0.9612], ["O", 0.1381, 0.3156, 0.6296], ["O", 0.241, 0.37, 0.7641], ["O", 0.6202, 0.5508, 0.844], ["O", 0.415, 0.4376, 0.8076], ["O", 0.6571, 0.8673, 0.9624], ["O", 0.9569, 0.6257, 0.7585], ["Be", 0.8545, 0.8909, 0.6426], ["O", 0.1166, 0.7644, 0.9646], ["O", 0.3631, 0.3884, 0.9154], ["Si", 0.2838, 0.423, 0.8909], ["Be", 0.4473, 0.1051, 0.7087], ["O", 0.9763, 0.0425, 0.6337], ["Be", 0.2313, 0.6823, 0.893], ["O", 0.8523, 0.7659, 0.7663], ["O", 0.8237, 0.3138, 0.9165], ["O", 0.8746, 0.5754, 0.8453], ["Si", 0.6454, 0.4437, 0.6463], ["O", 0.5832, 0.2309, 0.7246], ["Be", 0.4711, 0.8683, 0.6963], ["O", 0.9659, 0.5446, 0.7083], ["O", 0.8017, 0.1533, 0.7199], ["Si", 0.7627, 0.2471, 0.7936], ["O", 0.5048, 0.5667, 0.7573], ["Si", 0.3414, 0.8719, 0.8521], ["O", 0.1192, 0.297, 0.8871], ["Be", 0.3529, 0.2507, 0.7311], ["O", 0.9839, 0.4274, 0.8646], ["Si", 0.2103, 0.9194, 0.8054], ["O", 0.4918, 0.3924, 0.6605], ["Be", 0.0914, 0.1557, 0.8731], ["O", 0.6313, 0.258, 0.9649], ["Si", 0.8491, 0.9203, 0.846], ["O", 0.3806, 0.6475, 0.6276], ["Si", 0.3984, 0.4313, 0.7744], ["O", 0.2305, 0.539, 0.8952], ["O", 0.3536, 0.7111, 0.9621], ["O", 0.9287, 0.4338, 0.964], ["O", 0.9706, 0.0689, 0.8547], ["O", 0.5432, 0.1773, 0.9134], ["Be", 0.766, 0.6286, 0.8514], ["O", 0.515, 0.4727, 0.9626], ["Si", 0.898, 0.6111, 0.6879], ["Be", 0.1617, 0.4204, 0.7464], ["O", 0.7107, 0.3362, 0.8702], ["O", 0.012, 0.588, 0.9195], ["O", 0.3141, 0.8701, 0.8177], ["Si", 0.3122, 0.1246, 0.8524], ["Si", 0.7398, 0.7529, 0.6991], ["O", 0.5766, 0.8668, 0.9113], ["Si", 0.6897, 0.2301, 0.8958], ["O", 0.6595, 0.2916, 0.7783], ["O", 0.4785, 0.8634, 0.8598], ["Si", 0.9829, 0.1925, 0.6407], ["O", 0.3414, 0.1767, 0.6259], ["Be", 0.7757, 0.0042, 0.7967], ["O", 0.2325, 0.3297, 0.9639], ["Be", 0.9733, 0.7312, 0.8382], ["Si", 0.5961, 0.3267, 0.7516], ["Si", 0.0711, 0.6296, 0.735], ["O", 0.7712, 0.8632, 0.7246], ["O", 0.6993, 0.0834, 0.7976], ["O", 0.5012, 0.9971, 0.7095], ["Si", 0.5008, 0.1577, 0.9462], ["O", 0.8825, 0.7897, 0.8505], ["Si", 0.6681, 0.818, 0.9308], ["Be", 0.0762, 0.4116, 0.884], ["O", 0.1946, 0.6371, 0.6644], ["Be", 0.4465, 0.4722, 0.6873], ["O", 0.7489, 0.4947, 0.9334], ["O", 0.158, 0.5573, 0.7431], ["O", 0.8012, 0.8147, 0.6147], ["Be", 0.6585, 0.1395, 0.7077], ["O", 0.8093, 0.9148, 0.8133], ["O", 0.1971, 0.8202, 0.6268], ["O", 0.9945, 0.5472, 0.6266], ["Be", 0.9479, 0.2351, 0.7019], ["O", 0.3059, 0.0876, 0.7233], ["O", 0.4474, 0.9952, 0.9578], ["Si", 0.9361, 0.8696, 0.9422], ["O", 0.4445, 0.143, 0.672], ["O", 0.047, 0.9677, 0.738], ["O", 0.6581, 0.5351, 0.6192], ["Be", 0.6897, 0.5891, 0.9406], ["Be", 0.369, 0.8291, 0.9447], ["O", 0.0419, 0.2808, 0.7295], ["O", 0.4359, 0.2984, 0.7613], ["O", 0.878, 0.0416, 0.7637], ["Si", 0.8507, 0.4181, 0.8509], ["Si", 0.5818, 0.1507, 0.6522], ["O", 0.2265, 0.9496, 0.772], ["O", 0.3168, 0.4845, 0.6732], ["Si", 0.3614, 0.22, 0.6577], ["O", 0.8377, 0.909, 0.9237], ["O", 0.2068, 0.7415, 0.8656], ["O", 0.8479, 0.6928, 0.7103], ["Si", 0.3389, 0.6336, 0.6603], ["O", 0.6783, 0.4898, 0.7419], ["O", 0.6895, 0.0963, 0.8821], ["O", 0.3754, 0.2002, 0.9542], ["Si", 0.4645, 0.4314, 0.8396], ["Si", 0.8879, 0.9077, 0.7491], ["O", 0.8509, 0.1882, 0.6263], ["O", 0.6389, 0.3014, 0.6327], ["Si", 0.8706, 0.4575, 0.9345], ["Be", 0.957, 0.7275, 0.7814], ["O", 0.0459, 0.7844, 0.8083], ["Si", 0.3698, 0.3535, 0.948], ["O", 0.8924, 0.289, 0.771]]}, "definitions": "The barrier for holes is the channel's valence edge less the insulator's, and that for electrons is the insulator's conduction edge less the channel's. By our own rule, the glass's valence edge passes over one filled level for every 20 anions, which in oxides usually puts it 0.2 to 0.7 eV under the highest, and with nitrogen can put it further. Its conduction edge passes over up to as many empty levels that are spread over fewer than ten atoms.", "run_times": ["r²SCAN and HSE06 on the channel's crystal (4 atoms): 11 s on 16 vCPUs (Intel Xeon).", "melt, quench and vibrations of the glass with PET-MAD, 6 runs (125 atoms): 1,884 to 1,982 s each on 4 vCPUs (AMD EPYC).", "r²SCAN relaxation of the glass in the DFT code, 6 runs (125 atoms): 118 to 364 s each on 16 vCPUs (AMD EPYC).", "levels of the glass in the DFT code, once with HSE06 and twice with dielectric-dependent PBE0, 6 runs (125 atoms): 246 to 397 s each on 16 vCPUs (AMD EPYC, Intel Xeon).", "melt and quench of the insulator on the channel with PET-MAD, 10 runs (307 atoms): 826 to 3,410 s each on 16 vCPUs (AMD EPYC, Intel Xeon).", "r²SCAN relaxation of the stack in the DFT code, 10 runs (397 atoms): 290 to 1,645 s each on 16 vCPUs (AMD EPYC, Intel Xeon)."]}